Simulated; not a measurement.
{"formula": "Y4Co7Sn6", "space_group": "Im-3m", "property": "relaxed structure and formation energy", "method": {"name": "r²SCAN", "program": "dft", "known_error": "On magnetic metals in our tests, it missed measured formation enthalpies by 0.08 eV per atom and volumes by 2% on average. Its competing phases and elements may have used any of our builds. Put on one zero, their energies agreed within 0.13 meV per atom in nine of ten, but about one magnetic run in fifty ended in another state."}, "notes": ["A learned potential took the relaxation's first steps, and DFT finished it. No distortion of lower symmetry was looked for, except any that an order of spins or orbitals brings, so the crystal may be unstable against one.", "The values with spin–orbit coupling rest on a further run, with no atom moved and the spins started along c. All the others leave it out.", "The hull is built from a list of measured and predicted phases of these elements, in the same method. Most of those were relaxed by a learned potential and then loosely by DFT, which in a few left the potential's cell as it was.", "In our tests the cohesive energies of 22 transition metals missed by 0.4 eV per atom on average, and a compound carries its elements' errors in proportion.", "The states at the Fermi level are averaged over about 0.1 eV.", "A label such as Co1 counts that element's sites, in the structure's order.", "The formation energy is relative to hcp Y (ferromagnetic in r²SCAN, unlike the real metal; the moments lower that metal by about 40 meV per Y atom), ferromagnetic fcc Co (lower in r²SCAN than its usual form) and grey Sn.", "Our list of phases has no other structure of this formula, so none was compared.", "r²SCAN puts the magnetic metals Cr, Fe and Co too low in energy beside many of their compounds, so one that has been made can seem unstable, most of all where that element is among its competing phases. In our tests, the formation energies of CoSb, Co₂P, Zr₂Co, HfCo₂, FeGe, FeSi and Cr₃Si lay about 0.1 to 0.2 eV per atom above measured ones, but those of Pt's alloys with Cr or Fe (CrPt₃, FePt, FePt₃ and Fe₃Pt) lay about as far below. r²SCAN puts grey tin, the reference for Sn, about 0.1 eV per atom too far below white tin, the metal (against the real difference in Mehl et al., arXiv:2010.07168). So a metal's formation energy can be about 0.1 eV too high for each Sn atom, as our fit to measured intermetallics also finds, with a wide scatter. That changes its energy above the hull only where elemental Sn is a competing phase.", "r²SCAN can give a metal moments that are too large, or that the real one lacks, and can choose the wrong order."], "caution": "Some of these results are doubtful; see the notes after them.", "values": {"formation_energy_eV_per_atom": -0.282, "energy_above_hull_meV_per_atom": 144, "cohesive_energy_eV_per_atom": 4.35, "band_gap_eV": 0.0, "states_at_fermi_level_per_eV_per_atom": 0.4, "unenhanced_sommerfeld_coefficient_mJ_per_K2_per_mol_of_atoms": 0.95, "density_g_per_cm3": 7.68, "volume_Å3_per_atom": 18.84, "magnetic_order": "antiferromagnetic", "kind_of_order_is_decided_in_this_method": true, "net_moment_μB_per_formula_unit": 0.0, "formation_energy_with_spin_orbit_eV_per_atom": -0.284, "band_gap_with_spin_orbit_eV": 0.0, "states_at_fermi_level_with_spin_orbit_per_eV_per_atom": 0.4, "dimensions_of_bonding": 3, "is_polar": false, "nearest_neighbours_Å": {"Co–Sn": 2.67, "Y–Co": 3.05}, "neighbours": {"Y": "6 Co at 3.05 Å and 6 Sn at 3.10 Å [distorted cuboctahedron]", "Co1": "6 Sn at 2.73 Å [octahedron]", "Co2": "4 Sn at 2.67 Å, 4 Y at 3.05 Å and 4 Co at 3.05 Å", "Sn": "5 Co (4 at 2.67 and 1 at 2.73 Å) and 4 Y at 3.10 Å"}, "shortest_distances_of_other_pairs_Å": {"Sn–Sn": 3.16}, "lowest_mixture_of_other_formulas": [{"formula": "Co", "share_of_atoms": 0.412}, {"formula": "YSn2", "space_group": "Cmcm", "share_of_atoms": 0.353, "formation_energy_eV_per_atom": -0.639, "structure_is_from": "the Materials Project"}, {"formula": "YSn", "space_group": "Cmcm", "share_of_atoms": 0.235, "formation_energy_eV_per_atom": -0.853, "structure_is_by_analogy": true}], "energy_above_that_mixture_meV_per_atom": 144}, "structure": {"cell": {"a": 8.62}, "sites": [["Y", "8c", 0.25, 0.25, 0.25], ["Co", "2a", 0, 0, 0], ["Co", "12d", 0.25, 0, 0.5], ["Sn", "12e", 0.3167, 0, 0]], "relaxed_in": "r²SCAN", "before_relaxation": {"source": "a guess, made by putting other elements into a known structure and scaling its cell", "space_group": "Im-3m", "cell": {"a": 8.482}, "sites": [["Y", "8c", 0.25, 0.25, 0.25], ["Co", "2a", 0, 0, 0], ["Co", "12d", 0.25, 0, 0.5], ["Sn", "12e", 0.3181, 0, 0]]}}, "notes_on_the_results": {"notes": ["A non-collinear magnetic order, of which none was calculated, is likely to be lower.", "In its magnetic order, a distortion strains the crystal by up to 0.3%, which is averaged out in the structure that is given."]}, "run_times": {"relaxation_and_ground_state": ["The learned potential PET-OMat, first guess at the structure, which DFT may not use (17 atoms): 9 s on 4 vCPUs (Intel Xeon).", "r²SCAN single point (17 atoms, 3×3×3 k-mesh, spin-polarised): 7.3 min on 4 vCPUs (Intel Xeon).", "r²SCAN relaxation, 3 runs (spin-polarised, 5 steps): from 16 s (17 atoms, 5×5×5 k-mesh) to 2.3 min (34 atoms, 54 k-points) on 16 vCPUs (Intel Xeon), summing to 3.1 min.", "r²SCAN single point, 3 runs (17 atoms, 6×6×6 k-mesh, light settings): from 14 s to 56 s (spin-polarised) on 4 vCPUs (Intel Xeon), summing to 90 s.", "r²SCAN single point, 14 runs (spin-polarised): from 19 s (17 atoms, 6×6×6 k-mesh, light settings) to 3.5 min (34 atoms, 128 k-points) on 16 vCPUs, summing to 12 min.", "r²SCAN single point with band energies (34 atoms, 128 k-points, bands at 95 k-points, spin-polarised): 4.6 min on 16 vCPUs (Intel Xeon).", "r²SCAN single point with density of states (34 atoms, 36 k-points, 288-point k-mesh for the density of states, spin-polarised): 3.6 min on 16 vCPUs (Intel Xeon).", "r²SCAN+SOC single point with density of states (34 atoms, 36 k-points, 288-point k-mesh for the density of states): 7.5 min on 16 vCPUs (Intel Xeon).", "Together these used 8.8 vCPU-hours."]}}